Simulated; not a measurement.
{"formula": "CrPd8Au2", "space_group": "C2/m", "property": "plasma frequency and Fermi velocity", "method": {"name": "r²SCAN", "program": "The DFT code and BoltzTraP2 26.3.1", "known_error": "In our tests on 28 metals, its plasma frequencies missed the measured ones by 13% in the median and were mostly too high, most of all in the magnets Fe and FeSn, at 1.7 and 2.6 times the measured."}, "notes": ["BoltzTraP2 interpolated the bands from 15425 irreducible k-points. The sums over the Fermi surface are at 300 K, without spin–orbit coupling. The plasma frequency is Drude's, unscreened. All electrons are taken to have one mean free path λ, which isn't calculated. Correlations that make electrons heavier are left out.", "These are the figures of the magnetic order that is given, and can change much with that order.", "The remaining notes are on the crystal's structure and ground state.", "r²SCAN puts the magnetic metals Cr, Fe and Co too low in energy beside many of their compounds, so one that has been made can seem unstable, most of all where that element is among its competing phases.", "r²SCAN can give a metal moments that are too large, or that the real one lacks, and can choose the wrong order."], "caution": "The crystal's structure or ground state is in some doubt; see the notes after the results.", "structure": {"cell": {"a": 14.181, "b": 3.947, "c": 6.248, "beta": 105.7}, "sites": [["Cr", "2a", 0, 0, 0], ["Pd", "4i", 0.0874, 0, 0.4444], ["Pd", "4i", 0.1785, 0, 0.9087], ["Pd", "4i", 0.3683, 0, 0.8272], ["Pd", "4i", 0.4555, 0, 0.2719], ["Au", "4i", 0.2737, 0, 0.3609]], "relaxed_in": "r²SCAN", "starting_structure": "a calculated one from the Alexandria database"}, "values": {"plasma_frequency_eV": 4.03, "rms_fermi_velocity_1e5_m_per_s": 2.92, "resistivity_times_mean_free_path_1e-16_ohm_m2": 12.0, "lowest_plasma_frequency_eV": 3.9, "highest_plasma_frequency_eV": 4.12, "resistivity_times_mean_free_path_along_best_axis_1e-16_ohm_m2": 10.7, "resistivity_times_mean_free_path_along_worst_axis_1e-16_ohm_m2": 12.9, "spin_polarisation_of_current_percent": -7}, "ground_state": {"method": "r²SCAN", "program": "dft", "energy_above_hull_meV_per_atom": 9, "magnetic_order": "ferromagnetic", "kind_of_order_is_decided_in_this_method": false}, "notes_on_the_results": {"notes": ["The plasma frequency is 4.12 eV at 26° from [101], 4.08 along b and 3.90 at 18° from [10−1], with a root mean square of 4.03.", "The resistivity times λ is 10.7 × 10⁻¹⁶ Ω m² along b, 12.5 at 11° from [101] and 12.9 at 21° from c, with a harmonic mean of 12.0.", "The mean plasma frequency is 2.75 eV for the majority spin and 2.94 eV for the minority spin, which add in squares. In these sums the two spins have 0.82 and 0.29 states per eV and atom, with root-mean-square velocities of 2.32 and 4.15 × 10⁵ m/s. With one relaxation time, the current's spin polarisation is 7%, in favour of the minority spin.", "The remaining notes are on the crystal's structure and ground state.", "The magnetic order is undecided, since the lowest states are too close to rank with confidence."]}, "run_times": {"this_property": ["r²SCAN single point with band energies, 75 runs (11 atoms, 640 k-points, spin-polarised): from 36 s (bands at 317 k-points) to 70 s (bands at 320 k-points) on 16 vCPUs (AMD EPYC), summing to 69 min.", "BoltzTraP2, band interpolation and Boltzmann transport, 4 runs (11 atoms): from 14 s (19 bands, 128 irreducible k-points) to 68 s (20 bands, 2,740 irreducible k-points) on 4 vCPUs (AMD EPYC), summing to 2.0 min.", "BoltzTraP2, band interpolation and Boltzmann transport, 2 runs (11 atoms, 20 bands): 3.2 min (7,352 irreducible k-points) and 19 min (15,425 irreducible k-points) on 32 vCPUs.", "Together these used 30 vCPU-hours."]}}